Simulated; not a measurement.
{"formula": "C5H11GdO8", "space_group": "P2_1/m", "property": "band gap and magnetic moments under pressure", "method": {"name": "r²SCAN+rVV10, from cells of slightly less and more volume with the shape and atoms relaxed, at 0 K", "program": "dft", "known_error": "In our tests of r²SCAN on nine mostly stiff crystals without moments, the gap's dE/d ln V was on average 1.0 eV from the measured one and its dE/dP 7 meV per GPa, though a soft crystal's error per GPa can be many times that, and those tests say nothing of a magnet's slopes."}, "notes": ["Its molecules, chains or layers are only weakly bound to one another, so the modulus, and any slope per GPa, is rough.", "The remaining notes are on the crystal's structure and ground state.", "The gap in r²SCAN+rVV10 is typically 20 to 30% too narrow, by our tests.", "r²SCAN+rVV10 can choose the wrong magnetic order, or give one to a crystal that really has none."], "caution": "Some of these results are doubtful; see the notes after them.", "structure": {"cell": {"a": 7.668, "b": 6.57, "c": 9.851, "beta": 109.73}, "sites": [["Gd", "2e", -0.0088, 0.25, 0.2507], ["H", "2e", 0.3922, 0.25, 0.9645], ["H", "2e", 0.4132, 0.25, 0.74], ["H", "2e", 0.8918, 0.25, 0.7213], ["H", "4f", 0.2193, 0.6283, 0.5536], ["H", "4f", 0.21, 0.6283, 0.0563], ["H", "4f", 0.4567, 0.6135, 0.3478], ["H", "4f", 0.4743, 0.6138, 0.8805], ["C", "2e", 0.0448, 0.25, 0.7574], ["C", "2e", 0.2783, 0.25, 0.1306], ["C", "2e", 0.293, 0.25, 0.5148], ["C", "2e", 0.4425, 0.25, 0.0823], ["C", "2e", 0.4607, 0.25, 0.6471], ["O", "2e", 0.7987, 0.25, 0.3939], ["O", "2e", 0.8037, 0.25, 0.0053], ["O", "4f", 0.1266, 0.0813, 0.7769], ["O", "4f", 0.207, 0.0834, 0.1519], ["O", "4f", 0.2201, 0.0835, 0.457]], "relaxed_in": "r²SCAN+rVV10", "starting_structure": "a measured one from the Crystallography Open Database"}, "values": {"gap_slope_with_pressure_meV_per_GPa": 67.2, "gap_slope_with_log_volume_eV": -1.39, "least_direct_gap_slope_with_log_volume_eV": -1.28, "log_moment_slope_with_log_volume": 0.0, "hydrostatic_bulk_modulus_GPa": 20.7}, "ground_state": {"method": "r²SCAN+rVV10", "program": "dft", "energy_above_hull_meV_per_atom": 74, "band_gap_eV": 5.17, "magnetic_order": "ferromagnetic", "kind_of_order_is_decided_in_this_method": false}, "notes_on_the_results": {"notes": ["With 2% less and more volume (steps of 0.02 in ln V), and the shape and atoms relaxed, in the same magnetic order, the pressure changes by +0.45 and −0.38 GPa, which is a bulk modulus of 20.7 GPa. Each 1% of volume changes a by 0.65%, b by 0.03% and c by 0.29%, and the angles too.", "The r²SCAN+rVV10 gap changes by +28 meV when squeezed and by −28 meV when stretched, so dE/d ln V is −1.39 eV and dE/dP is 67.2 meV per GPa.", "The least direct gap changes by +22 meV when squeezed and by −29 meV when stretched, so its dE/d ln V is −1.28 eV and its dE/dP is 61.8 meV per GPa.", "The integral of the spin density's size, which is 0.28 μB per atom, changes by 0.00% when squeezed and by 0.00% when stretched, so d ln m/d ln V is 0.00. The net moment doesn't change.", "Its elastic constants didn't settle whether the structure is mechanically stable, and these results are for it with its symmetry kept.", "The remaining notes are on the crystal's structure and ground state.", "Its volume ends 5% smaller than in the measured structure from which it began. The calculation leaves out thermal and zero-point expansion.", "The magnetic order is undecided, since the lowest states are too close to rank with confidence."]}, "run_times": {"this_property": ["r²SCAN+rVV10 relaxation in a fixed cell, 7 runs (50 atoms, 80 k-points, spin-polarised): from 35 s (1 step) to 2.1 min (8 steps) on 16 vCPUs (AMD EPYC), summing to 10 min.", "r²SCAN+rVV10 single point with band energies, 3 runs (50 atoms, 80 k-points, spin-polarised): from 35 s to 46 s (both of those: bands at 44 k-points) on 16 vCPUs (AMD EPYC), summing to 2.0 min.", "Together these used 3.3 vCPU-hours."]}}